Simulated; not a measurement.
{"formula": "MnPS3", "space_group": "C2/m", "property": "relaxed structure and ground state", "method": {"name": "RPBE", "program": "dft", "in_general": "The crystal is relaxed with density functional theory in a plane-wave PAW code, using RPBE, a GGA functional, with spin. DFT starts from a learned potential's guess (PET-MAD or PET-OMat) where that lies near the starting structure, and from the starting structure too where the guess goes far. A few collinear magnetic orders are tried wherever a moment survives, and the relaxation keeps the starting symmetry unless such an order lowers it. All this is at 0 K, for perfectly ordered crystals, without zero-point energy, spin–orbit coupling, a Hubbard U or long-range dispersion forces."}, "caution": "Some of these results are doubtful; see the notes after them.", "values": {"volume_Å3_per_atom": 27.08, "density_g_per_cm3": 2.23, "formation_energy_eV_per_atom": -0.412, "band_gap_eV": 1.55, "least_direct_gap_eV": 1.59, "magnetic_order": "antiferromagnetic", "net_spin_moment_μB_per_formula_unit": 0.0, "largest_atomic_spin_moment_μB": 4.28}, "structure": {"cell": {"a": 6.153, "b": 10.656, "c": 8.561, "beta": 105.22}, "sites": [["Mn", "4g", 0, 0.1667, 0], ["P", "4i", 0.4508, 0, 0.8656], ["S", "4i", 0.2492, 0, 0.1975], ["S", "8j", 0.2337, 0.3385, 0.1976]], "relaxed_in": "RPBE", "starting_structure": "a calculated one from the Materials Project", "before_relaxation": {"space_group": "C2/m", "cell": {"a": 6.076, "b": 10.515, "c": 7.053, "beta": 106.48}, "sites": [["Mn", "4g", 0, 0.1668, 0], ["P", "4i", 0.4462, 0, 0.8378], ["S", "4i", 0.2564, 0, 0.2391], ["S", "8j", 0.2405, 0.3387, 0.2391]]}}, "notes_on_the_results": {"notes": ["Relaxed MnPS₃: space group C2/m, 10 atoms in the primitive cell, 27.08 Å³ per atom, 2.23 g/cm³", "Neighbours: Mn has 6 S at 2.65 Å [MnS₆ octahedron, angles 86 to 96°]. P has 3 S at 2.05 Å and 1 P at 2.22 Å. S1 has 1 P at 2.05 Å and 2 Mn at 2.65 Å. S2 has 1 P at 2.05 Å and 2 Mn at 2.65 Å. The shortest Mn–Mn distance is 3.55 Å.", "The strongest bonds, judged by their lengths, form layers, and the shortest contact between those is S–S at 5.29 Å.", "DFT ends in this structure from a learned potential's guess, which lay near the starting structure.", "Formation energy: −0.412 eV per atom, from α-Mn (space group I-43m, taken as ferrimagnetic, unlike the real metal), black P (space group Cmce; measured enthalpies usually start from red P or else from white P, which lies higher) and orthorhombic S₈ (space group Fddd).", "Magnetism: antiferromagnetic, with no net moment. Spins are opposed in all of the Mn–Mn pairs at 3.55 Å. The spins form alternating (010) layers, 1.8 to 3.6 Å apart. The moments within atomic spheres, whose radii are about 0.4 of each atom's shortest bond and so grow with it, are Mn ±4.28 μB.", "This is the lowest state found from 15 collinear starts. On the structure relaxed from parallel spins, rougher runs with fewer k-points give the states these energies in meV per Mn, by the share of Mn–Mn pairs that are opposed: this order (all at 3.57 Å and all at 8.49 Å), −72; all at 3.57 Å and none at 8.49 Å, −72; 1/3 at 3.57 Å and half at 8.49 Å, −44; 1/3 at 3.57 Å and all at 8.49 Å, −44; parallel, 0. With each relaxed and with the full k-points, this state lies 74 meV per Mn below parallel spins. The list leaves out further states, from −44 up.", "Band gap (RPBE): 1.55 eV, indirect, from a point near k = (0.39, 0, −0.45) to a point near k = (0.66, 0, −0.34). The least direct gap is 1.59 eV, at a point near k = (0.33, 1, −0.22). Here k is in the reciprocal axes of the conventional cell."], "on_the_method": {"caveats": ["Its layers, chains or molecules are all but unbound in this functional, so its volume probably depends on where the relaxation stopped."]}}, "run_times": {"this_calculation": ["RPBE single point, 17 runs (spin-polarised): from 6 s (10 atoms, 60 k-points, light settings) to 33 s (10 atoms, 144 k-points) on 4 vCPUs, summing to 4.0 min.", "RPBE single point, 5 runs (20 atoms, spin-polarised, light settings): from 7 s (24 k-points) to 11 s (80 k-points) on 16 vCPUs, summing to 39 s.", "RPBE relaxation, 5 runs (10 atoms, spin-polarised): from 7 s (81 k-points, 2 steps) to 28 s (144 k-points, 2 steps) on 16 vCPUs, summing to 77 s.", "RPBE single point with band energies, 3 runs (10 atoms, 144 k-points, spin-polarised): from 11 s (bands at 48 k-points) to 17 s (bands at 85 k-points) on 16 vCPUs (AMD EPYC), summing to 40 s.", "Together these used 58 vCPU-minutes."]}}